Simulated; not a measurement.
{"formula": "Hg3GeTe2F6", "space_group": "P-3m1", "property": "band gap", "method": {"name": "HSE06, without phonons or spin–orbit coupling, but for the values that name the coupling", "program": "dft", "known_error": "In our tests on 150 semiconductors to which it gave 1 to 4 eV, HSE06 missed the measured gap by 0.3 eV on average, and was up to about 1 eV too narrow in ionic ones."}, "notes": ["HSE06's band edges were sought on its k-mesh, at points where the ground state's bands lie at or near their edges, and where its own levels pointed to a narrower gap. So a place that symmetry doesn't fix is usually taken from those bands, and is only rough.", "The change that spin–orbit coupling makes to the gap is from HSE06 made self-consistent with it.", "In our tests on 16 gaps under 4 eV, HSE06 with the coupling was 0.2 eV narrower than measured on average, and it can be 1 eV narrower in an ionic crystal.", "Coordinates of k are in the reciprocal axes of the conventional cell."], "caution": "The crystal's structure or ground state is in some doubt; see the notes after the results.", "values": {"band_gap_eV": 3.35, "gap_type": "indirect", "valence_top_at": "M", "conduction_bottom_at": "near k = (0, 0, 0.08)", "least_direct_gap_eV": 3.66, "least_direct_gap_at": "near k = (0, 0, 0.08)", "band_gap_with_spin_orbit_eV": 3.25, "least_direct_gap_with_spin_orbit_eV": 3.53}, "structure": {"cell": {"a": 7.661, "c": 4.661}, "sites": [["Hg", "3e", 0.5, 0, 0], ["Ge", "1b", 0, 0, 0.5], ["Te", "2d", "1/3", "2/3", 0.3149], ["F", "6i", 0.1121, 0.8879, 0.2802]], "relaxed_in": "r²SCAN+rVV10", "starting_structure": "a calculated one, made by putting other elements into a structure from the Materials Project or the Crystallography Open Database and relaxing it with the learned potential PET-OMat"}, "ground_state": {"method": "r²SCAN+rVV10", "program": "dft", "energy_above_hull_meV_per_atom": 47, "band_gap_eV": 2.78, "band_gap_with_spin_orbit_eV": 2.73, "magnetic_order": "none"}, "notes_on_the_results": {"notes": ["The remaining notes are on the crystal's structure and ground state.", "The crystal lies 47 meV per atom above another structure of this formula, one from Alexandria in space group C2/m."]}, "run_times": {"this_property": ["HSE06 single point with band energies, 2 runs (12 atoms): 23 s (18 k-points, bands at 2 k-points) and 31 s (36 k-points, bands at 7 k-points) on 16 vCPUs (Intel Xeon).", "HSE06+SOC single point with band energies (12 atoms, 18 k-points, bands at 2 k-points): 2.3 min on 16 vCPUs (Intel Xeon).", "Together these used 51 vCPU-minutes."]}}